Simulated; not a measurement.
{"formula": "Fe6Rh5Pt", "space_group": "P2/m", "property": "Bader charges", "method": {"name": "r²SCAN, with Bader's analysis of the density", "program": "our DFT code", "known_error": "In our tests on over 100 crystals, our DFT code's and VASP's mean charges of an element differed by 0.01 e in the median, and by about 0.3 e at most, in perchlorates, where our DFT code's match a calculation with all the electrons."}, "notes": ["Sites are numbered by element in the order of the structure's list, and are given only where an element's atoms differ by 0.05 e or more.", "A Bader charge is not an oxidation state: in a salt it's usually smaller, and in an alloy it also counts how the atoms share the space.", "Our own script averages the atoms' charges, and gives any maximum of the density on a bond between two like atoms of a non-metal or metalloid to those atoms.", "Electrons between the atoms, as in an electride, count as an atom's unless the density has a maximum there.", "The values leave out spin–orbit coupling.", "The remaining notes are on the crystal's structure and ground state.", "r²SCAN puts the magnetic metals Cr, Fe and Co too low in energy beside many of their compounds, so one that has been made can seem unstable, most of all where that element is among its competing phases.", "The magnetic orders were compared without spin–orbit coupling, which is strong on Rh, and can change which is lowest.", "r²SCAN can give a metal moments that are too large, or that the real one lacks, and can choose the wrong order."], "values": {"mean_charges_e": {"Fe": 0.7, "Rh": -0.63, "Pt": -1.05}, "charges_of_unlike_sites_e": {"Rh1": -0.6, "Rh2": -0.66, "Rh3": -0.61}, "mean_basin_volumes_Å3": {"Fe": 10.2, "Rh": 16.4, "Pt": 18.7}}, "structure": {"cell": {"a": 4.306, "b": 5.869, "c": 6.648, "beta": 104.88}, "sites": [["Fe", "2i", 0, 0.248, 0], ["Fe", "4o", 0.3175, 0.2487, 0.6658], ["Rh", "1d", 0.5, 0, 0], ["Rh", "2m", 0.181, 0, 0.3354], ["Rh", "2n", 0.1854, 0.5, 0.3363], ["Pt", "1e", 0.5, 0.5, 0]], "relaxed_in": "r²SCAN", "starting_structure": "a calculated one from the Alexandria database"}, "ground_state": {"method": "r²SCAN", "program": "our DFT code", "energy_above_hull_meV_per_atom": 31, "magnetic_order": "ferromagnetic"}, "run_times": {"this_property": ["Our DFT code, r²SCAN single point with Bader charges (12 atoms, 576 k-points, spin-polarised): 77 s on 16 vCPUs (AMD EPYC)."]}}